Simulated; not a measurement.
{"formula": "YMg2Al6", "space_group": "P6/mmm", "property": "orbital make-up of the electronic states", "method": {"name": "r²SCAN, with Löwdin's projections of the states", "program": "our DFT code", "known_error": "In our tests on 61 crystals, our DFT code and VASP agreed within 0.05 eV on a centre and 1 point on a share nine times in ten, but another choice of orbitals often changes a share by 10 to 60% of itself, and typically moves a centre by 0.1 eV, or by 0.3 for an early metal's d and 0.7 for a metal's p."}, "notes": ["Our DFT code projects the states on free atoms' orbitals, made orthogonal by Löwdin's method, and our own script averages over energy, so counts and shares are approximate.", "A shell's centre is the mean energy of the middle 80% of its filled states, over all its element's atoms, and its marks are the means around their 10% and 90% points. Its count includes its share of the bonds, so a formally empty shell has one too.", "Energies are from the Fermi level, and states are counted down to −17 eV. A shell may have gaps between its marks, so its centre is a mean and needn't be a level. Weight in a distant band can pull a mark far out, and the centre too.", "Densities of states are of both spins, and are converged to about 5%, except beside narrow peaks and in dips. Those at the Fermi level are averaged over about 0.1 eV, so beside a steep edge they take in its tail.", "The rest of the states lies in shells that aren't named, such as most elements' outer s, or in no orbital, as between the atoms. Most metals' empty p shells aren't projected on, so their neighbours' counts and shares take in part of that weight.", "The d shell of Y is wide enough to take in part of the neighbours' states, so its weight in the filled states and at the Fermi level can be too high."], "values": {"filled_shells": {"Y 4d": {"electrons_per_atom": 2.5, "centre_eV": -2.21, "lower_mark_eV": -5.8, "upper_mark_eV": -0.3}, "Al 3p": {"electrons_per_atom": 2.4, "centre_eV": -3.24, "lower_mark_eV": -7.0, "upper_mark_eV": -0.7}}, "states_at_the_fermi_level_per_eV_per_atom": 0.37, "mean_states_per_eV_per_atom_in_ranges_from_the_fermi_level": {"−1.5 to 0 eV": 0.39, "−0.3 to 0 eV": 0.42, "0 to 0.3 eV": 0.37, "0 to 1.5 eV": 0.4}, "shares_at_the_fermi_level_percent": {"Al 3p": 56, "Y 4d": 22, "the rest": 21}, "states_at_the_fermi_level_per_eV_per_atom_of_its_element": {"Y 4d": 0.73, "Al 3p": 0.31}}, "structure": {"cell": {"a": 7.949, "c": 3.191}, "sites": [["Y", "1a", 0, 0, 0], ["Mg", "2c", "1/3", "2/3", 0], ["Al", "6k", 0.3367, 0, 0.5]], "relaxed_in": "r²SCAN", "starting_structure": "a calculated one from the Alexandria database"}, "ground_state": {"method": "r²SCAN", "program": "our DFT code", "energy_above_hull_meV_per_atom": 85, "magnetic_order": "none"}, "notes_on_the_results": {"notes": ["Within 1.5 eV of the Fermi level the density of states, per eV and atom and averaged over about 0.1 eV, is highest (0.55) at +1.20 eV. Within 1.5 eV of the Fermi level it is lowest (0.27) at +0.55 eV."]}, "run_times": {"this_property": ["Our DFT code, r²SCAN single point with density of states (9 atoms, 275 k-points, 2,100-point k-mesh for the density of states): 8 s on 16 vCPUs (AMD EPYC)."]}}